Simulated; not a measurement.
{"formula": "CaO2", "space_group": "C2/c", "property": "point defect", "of": {"defect": "Cl on O's site"}, "method": {"name": "r²SCAN supercell at one k-point, searched from several starting structures in PBEsol, relaxed in VASP, given its energies by single points in our DFT code, corrected for its size, and set against HSE06's band edges", "program": "VASP 6.6.1 for the supercells' structures, with our DFT code for their energies, our DFT code for the band edges and the permittivity, and pydefect 0.10.1 for the correction", "known_error": "Twenty donors' levels were 0.15 eV from measured ones on average, but the seven deeper than 0.1 eV were 0.4 off and the worst 1.4; formation energies were 0.5 eV off for Schottky and Frenkel pairs, nearly all in halides, and a like calculation of neutral oxygen vacancies was 0.8 eV off. All those tests but the oxygen vacancies' had VASP's energies for the supercells, and not our DFT code's. The cells weren't relaxed again in our DFT code, which would usually change the energies only slightly. A capture's relaxation and emission peak are more sensitive to that."}, "notes": ["Charges from +1 to −1 were calculated, in a supercell of 72 atoms whose images lie 10.4 Å apart. There, at one mean-value k-point, away from Γ, VASP relaxed ten defect structures with PBEsol, and then, with r²SCAN, the best at each charge that the defect held. A relaxation stops, often at its first step in the second functional, once it is predicted to gain under 4 meV more in the first or 8 meV in the second, and that gain is counted. One that runs out of steps may have up to 50 meV left. The size correction (after Kumagai and Oba) uses a static permittivity of 8.0 to 10.2 by axis.", "The remaining notes are on the crystal's structure and ground state.", "The gap in r²SCAN is typically 20 to 30% too narrow, by our tests."], "caution": "Some of these results are doubtful; see the notes after them.", "structure": {"cell": {"a": 7.085, "b": 3.557, "c": 6.691, "beta": 118.87}, "sites": [["Ca", "4e", 0, 0.1578, 0.25], ["O", "8f", 0.1662, 0.3433, 0.0197]], "relaxed_in": "r²SCAN", "starting_structure": "a calculated one from the Open Quantum Materials Database"}, "values": {"host_band_gap_eV": 5.3, "stable_charges": [1, 0, -1], "transition_levels": [{"charges": "+1/0", "above_valence_band_eV": 1.39, "below_conduction_band_eV": 3.91}, {"charges": "0/-1", "above_valence_band_eV": 1.84, "below_conduction_band_eV": 3.46}], "formation_energy_with_fermi_level_at_valence_band_top_eV": {"+1": 1.43, "0": 2.82, "-1": 4.66}, "formation_energy_with_fermi_level_in_mid_gap_eV": null, "growth_for_these_energies": {"chemical_potentials_from_elements_at_0_K_eV": {"Cl": -1.2, "O": -0.04}, "in_equilibrium_with": ["Cl₂ gas at 1000 K and 1 bar", "solid CaO from the Materials Project"]}, "unpaired_electrons": {"+1": 0, "0": 1, "-1": 0}}, "ground_state": {"method": "r²SCAN", "program": "our DFT code", "energy_above_hull_meV_per_atom": 0, "magnetic_order": "none"}, "notes_on_the_results": {"notes": ["Aligned by the mean electrostatic potential, HSE06's valence-band top lies 0.83 eV below r²SCAN's, and its conduction-band bottom 0.81 eV above r²SCAN's, whose gap is 3.67 eV with the supercell's settings. Unless it is said below, a deep level stays put while those edges move, so its depth changes by that edge's shift.", "The formation energies and levels are from single points in our DFT code with r²SCAN, at the same k-point, on the structures that VASP relaxed: the perfect cell's and the defect's at charges of +1, 0 and −1. The elements' energies are our DFT code's too, as the chemical potentials are. The structures, the spins, the orbitals that decide which states count and the relaxation that follows a capture are VASP's. So are r²SCAN's own gap and band edges above, and the energy by which the perfect crystal traps a carrier, which therefore compares only roughly with the energies here.", "At a charge of +1, it has 1 O at 1.67 Å, where O had 1 O at 1.49 Å. At a charge of 0, with one unpaired electron and 70% of the atoms' spin on one O, it has 2 O at 2.28 to 2.55 Å and 4 Ca at 2.55 to 2.72 Å, where O had 2 O at 1.49 to 2.50 Å and 4 Ca at 2.39 to 2.44 Å, and one O atom has moved 0.7 Å away from the defect's site. At a charge of −1, it has 2 O at 2.39 to 2.44 Å and 4 Ca at 2.49 to 2.65 Å, where O had 2 O at 1.49 to 2.50 Å and 4 Ca at 2.39 to 2.44 Å, and lies 0.4 Å off the site.", "By these energies the crystal can't form from O₂ at 1000 K and 1 bar (−1.10 eV for O), so the growth that needs the least of that gas is taken, whether or not it is the best.", "With the Fermi level less than 0.64 eV below the conduction-band bottom its energy is below zero, so it would form until it had pushed the Fermi level back.", "Only the nearest neighbours are listed, so longer bonds may be left out. HSE06 often makes so wide a gap too narrow, by a few tenths of an eV or, in the widest, by over 2 eV, so levels may lie further from one edge or both than is given, and one just inside the true gap may be missed. The edges' error also passes into the formation energies of charged states, and of those with a shallow or localised carrier.", "At one or more charges, the potentials at the distant atoms, on which the correction for the supercell's size is aligned, disagree among themselves. So that correction is unusually uncertain there, and the values that it's likeliest to spoil aren't given."]}, "run_times": {"this_property": ["Our DFT code, r²SCAN single point (6 atoms, 144 k-points): 5 s on 4 vCPUs (AMD EPYC).", "Our DFT code, HSE06 single point with band energies (6 atoms, 81 k-points, bands at 5 k-points): 21 s on 16 vCPUs (AMD EPYC).", "Our DFT code, r²SCAN single point with band energies (6 atoms, 256 k-points, bands at 4 k-points): 7 s on 4 vCPUs (AMD EPYC).", "Our DFT code, r²SCAN DFPT Γ-point phonons, permittivity and Born charges with their ground state (6 atoms, 144 k-points, further k-points of its own for the field's response): 11 s on 16 vCPUs (AMD EPYC).", "pydefect, finite-size charge corrections, 11 runs: 2 to 3 s each on 4 vCPUs (AMD EPYC), summing to 26 s.", "Our DFT code, r²SCAN single point, 4 runs (72 atoms, 1 k-point): from 22 s to 43 s (spin-polarised) on 4 vCPUs (Intel Xeon), summing to 1.8 min.", "Its runs, timed or not, include those on the perfect crystal, and any on an element, but not those behind its hull of competing phases."]}}